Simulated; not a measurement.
{"series": "H going under NiAl(100)", "what_changes": "the coverage", "about": "These values are gathered from the members' own records, and the series may have further members that aren't given here. A pair of members is compared in the methods that have both. The methods disagree on it if two put it in opposite orders, each by more than any stated margin, and it's otherwise too close to tell if one is within that margin. Signs are counted likewise. A percentage is null where the mean size is within the margin. Agreement between methods doesn't show that they're right.", "quantities": [{"quantity": "the shallow state's energy over that on the face, in eV", "methods_and_checks": ["Plane-wave PAW DFT in VASP 6.6.1, with its usual datasets at 450 eV. rev-vdW-DF2 made the structures, from the proposals of the learned potential PET-MAD. RPBE, BEEF-vdW and r²SCAN+rVV10 are single points on those, with all lengths scaled to each one's own lattice. The face is an ideal one, in a small cell with no other defect, and energies are electronic unless they say otherwise. The shallow zone is the first 2 to 3 Å under the face, and the deep one the next as many. The values are for one atom going under, while any others stay on the face. Our check against measurements, mostly quoted ones, had only lone atoms in pure metals, with no halogen and only two on a lattice site. It added the interstitials' zero-point energies. For the deepest H's energy against the enthalpy of solution in the bulk, in 14 cases (H), rev-vdW-DF2 was off by a mean 0.11 eV (24% of their mean size), and by 21% in the changes between them, which met our mark. The first figure is 42% in RPBE, 52% in BEEF-vdW and 23% in r²SCAN+rVV10. For the face's state against the deepest, beside the enthalpy of segregation, in 15 cases (C, S, Si and H), rev-vdW-DF2 was off by a mean 0.29 eV (23% of their mean size), and by 56% in the changes between them, which missed our mark. The first figure is 25% in RPBE, 25% in BEEF-vdW and 30% in r²SCAN+rVV10. Those on a lattice site were off by 0.70 eV (50%) and 0.75 eV (79%), against measurements that we had marked beforehand as weak. For the barriers against measured ones, most of which are of diffusion in the bulk and were set beside the inner hop's, in 15 cases (C, H, N and O), rev-vdW-DF2 was off by a mean 0.24 eV (18% of their mean size), and by 34% in the changes between them, which missed our mark. The first figure is 17% in RPBE, 19% in BEEF-vdW and 19% in r²SCAN+rVV10."], "members": [{"member": "1.5 on each nm²", "note": "The clean slab may be a magnet, as its test with spin gave no usable energy.", "rev-vdW-DF2": 1.28, "RPBE": 1.33, "BEEF-vdW": 1.47, "r²SCAN+rVV10": 1.4}, {"member": "10.6 on each nm²", "note": "The clean slab may be a magnet, as its test with spin gave no usable energy.", "rev-vdW-DF2": 0.6, "RPBE": 0.58, "BEEF-vdW": 0.68, "r²SCAN+rVV10": 0.59}], "agreement": {"margin": 0.05, "all methods": {"on_each_member's_sign": {"agree": 2, "disagree": 0}, "on_each_pair's_order": {"agree": 1, "disagree": 0}}, "RPBE against rev-vdW-DF2": {"on_each_member's_sign": {"agree": 2, "disagree": 0}, "on_each_pair's_order": {"agree": 1, "disagree": 0}, "mean_difference": 0.015, "mean_absolute_difference_as_percent_of_the_mean_size": 3.7, "mean_absolute_difference_in_changes_between_members_as_percent_of_their_mean_size": 10.3}, "BEEF-vdW against rev-vdW-DF2": {"on_each_member's_sign": {"agree": 2, "disagree": 0}, "on_each_pair's_order": {"agree": 1, "disagree": 0}, "mean_difference": 0.135, "mean_absolute_difference_as_percent_of_the_mean_size": 14.4, "mean_absolute_difference_in_changes_between_members_as_percent_of_their_mean_size": 16.2}, "r²SCAN+rVV10 against rev-vdW-DF2": {"on_each_member's_sign": {"agree": 2, "disagree": 0}, "on_each_pair's_order": {"agree": 1, "disagree": 0}, "mean_difference": 0.055, "mean_absolute_difference_as_percent_of_the_mean_size": 6.9, "mean_absolute_difference_in_changes_between_members_as_percent_of_their_mean_size": 19.1}}}, {"quantity": "the deep state's energy over that on the face, in eV", "methods_and_checks": ["Plane-wave PAW DFT in VASP 6.6.1, with its usual datasets at 450 eV. rev-vdW-DF2 made the structures, from the proposals of the learned potential PET-MAD. RPBE, BEEF-vdW and r²SCAN+rVV10 are single points on those, with all lengths scaled to each one's own lattice. The face is an ideal one, in a small cell with no other defect, and energies are electronic unless they say otherwise. The shallow zone is the first 2 to 3 Å under the face, and the deep one the next as many. The values are for one atom going under, while any others stay on the face. Our check against measurements, mostly quoted ones, had only lone atoms in pure metals, with no halogen and only two on a lattice site. It added the interstitials' zero-point energies. For the deepest H's energy against the enthalpy of solution in the bulk, in 14 cases (H), rev-vdW-DF2 was off by a mean 0.11 eV (24% of their mean size), and by 21% in the changes between them, which met our mark. The first figure is 42% in RPBE, 52% in BEEF-vdW and 23% in r²SCAN+rVV10. For the face's state against the deepest, beside the enthalpy of segregation, in 15 cases (C, S, Si and H), rev-vdW-DF2 was off by a mean 0.29 eV (23% of their mean size), and by 56% in the changes between them, which missed our mark. The first figure is 25% in RPBE, 25% in BEEF-vdW and 30% in r²SCAN+rVV10. Those on a lattice site were off by 0.70 eV (50%) and 0.75 eV (79%), against measurements that we had marked beforehand as weak. For the barriers against measured ones, most of which are of diffusion in the bulk and were set beside the inner hop's, in 15 cases (C, H, N and O), rev-vdW-DF2 was off by a mean 0.24 eV (18% of their mean size), and by 34% in the changes between them, which missed our mark. The first figure is 17% in RPBE, 19% in BEEF-vdW and 19% in r²SCAN+rVV10."], "members": [{"member": "1.5 on each nm²", "note": "The clean slab may be a magnet, as its test with spin gave no usable energy.", "rev-vdW-DF2": 1.29, "RPBE": 1.33, "BEEF-vdW": 1.47, "r²SCAN+rVV10": 1.33}, {"member": "10.6 on each nm²", "note": "The clean slab may be a magnet, as its test with spin gave no usable energy.", "rev-vdW-DF2": 0.87, "RPBE": 0.87, "BEEF-vdW": 1.01, "r²SCAN+rVV10": 0.89}], "agreement": {"margin": 0.05, "all methods": {"on_each_member's_sign": {"agree": 2, "disagree": 0}, "on_each_pair's_order": {"agree": 1, "disagree": 0}}, "RPBE against rev-vdW-DF2": {"on_each_member's_sign": {"agree": 2, "disagree": 0}, "on_each_pair's_order": {"agree": 1, "disagree": 0}, "mean_difference": 0.02, "mean_absolute_difference_as_percent_of_the_mean_size": 1.9, "mean_absolute_difference_in_changes_between_members_as_percent_of_their_mean_size": 9.5}, "BEEF-vdW against rev-vdW-DF2": {"on_each_member's_sign": {"agree": 2, "disagree": 0}, "on_each_pair's_order": {"agree": 1, "disagree": 0}, "mean_difference": 0.16, "mean_absolute_difference_as_percent_of_the_mean_size": 14.8, "mean_absolute_difference_in_changes_between_members_as_percent_of_their_mean_size": 9.5}, "r²SCAN+rVV10 against rev-vdW-DF2": {"on_each_member's_sign": {"agree": 2, "disagree": 0}, "on_each_pair's_order": {"agree": 1, "disagree": 0}, "mean_difference": 0.03, "mean_absolute_difference_as_percent_of_the_mean_size": 2.8, "mean_absolute_difference_in_changes_between_members_as_percent_of_their_mean_size": 4.8}}}, {"quantity": "the barrier from the face to the shallow state, in eV", "methods_and_checks": ["Plane-wave PAW DFT in VASP 6.6.1, with its usual datasets at 450 eV. rev-vdW-DF2 made the structures, from the proposals of the learned potential PET-MAD. RPBE, BEEF-vdW and r²SCAN+rVV10 are single points on those, with all lengths scaled to each one's own lattice. The face is an ideal one, in a small cell with no other defect, and energies are electronic unless they say otherwise. The shallow zone is the first 2 to 3 Å under the face, and the deep one the next as many. The values are for one atom going under, while any others stay on the face. Our check against measurements, mostly quoted ones, had only lone atoms in pure metals, with no halogen and only two on a lattice site. It added the interstitials' zero-point energies. For the deepest H's energy against the enthalpy of solution in the bulk, in 14 cases (H), rev-vdW-DF2 was off by a mean 0.11 eV (24% of their mean size), and by 21% in the changes between them, which met our mark. The first figure is 42% in RPBE, 52% in BEEF-vdW and 23% in r²SCAN+rVV10. For the face's state against the deepest, beside the enthalpy of segregation, in 15 cases (C, S, Si and H), rev-vdW-DF2 was off by a mean 0.29 eV (23% of their mean size), and by 56% in the changes between them, which missed our mark. The first figure is 25% in RPBE, 25% in BEEF-vdW and 30% in r²SCAN+rVV10. Those on a lattice site were off by 0.70 eV (50%) and 0.75 eV (79%), against measurements that we had marked beforehand as weak. For the barriers against measured ones, most of which are of diffusion in the bulk and were set beside the inner hop's, in 15 cases (C, H, N and O), rev-vdW-DF2 was off by a mean 0.24 eV (18% of their mean size), and by 34% in the changes between them, which missed our mark. The first figure is 17% in RPBE, 19% in BEEF-vdW and 19% in r²SCAN+rVV10."], "members": [{"member": "1.5 on each nm²", "note": "The clean slab may be a magnet, as its test with spin gave no usable energy.", "rev-vdW-DF2": 1.37, "RPBE": 1.44, "BEEF-vdW": 1.55, "r²SCAN+rVV10": 1.52}, {"member": "10.6 on each nm²", "note": "The clean slab may be a magnet, as its test with spin gave no usable energy.", "rev-vdW-DF2": 0.7, "RPBE": 0.67, "BEEF-vdW": 0.75, "r²SCAN+rVV10": 0.71}], "agreement": {"margin": 0.05, "all methods": {"on_each_member's_sign": {"agree": 2, "disagree": 0}, "on_each_pair's_order": {"agree": 1, "disagree": 0}}, "RPBE against rev-vdW-DF2": {"on_each_member's_sign": {"agree": 2, "disagree": 0}, "on_each_pair's_order": {"agree": 1, "disagree": 0}, "mean_difference": 0.02, "mean_absolute_difference_as_percent_of_the_mean_size": 4.8, "mean_absolute_difference_in_changes_between_members_as_percent_of_their_mean_size": 14.9}, "BEEF-vdW against rev-vdW-DF2": {"on_each_member's_sign": {"agree": 2, "disagree": 0}, "on_each_pair's_order": {"agree": 1, "disagree": 0}, "mean_difference": 0.115, "mean_absolute_difference_as_percent_of_the_mean_size": 11.1, "mean_absolute_difference_in_changes_between_members_as_percent_of_their_mean_size": 19.4}, "r²SCAN+rVV10 against rev-vdW-DF2": {"on_each_member's_sign": {"agree": 2, "disagree": 0}, "on_each_pair's_order": {"agree": 1, "disagree": 0}, "mean_difference": 0.08, "mean_absolute_difference_as_percent_of_the_mean_size": 7.7, "mean_absolute_difference_in_changes_between_members_as_percent_of_their_mean_size": 20.9}}}]}